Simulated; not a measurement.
{"formula": "Rb2CrI2Cl2", "space_group": "Cmce", "property": "relaxed structure and formation energy", "method": {"name": "r²SCAN+U+rVV10 (U = 1 eV on Cr)", "program": "dft", "known_error": "On oxides and halides with a U in our tests, it missed measured formation enthalpies by 0.03 eV per atom and volumes by 2% on average. Its competing phases and elements may have used any of our builds. Put on one zero, their energies agreed within 0.13 meV per atom in nine of ten, but about one magnetic run in fifty ended in another state."}, "notes": ["A learned potential took the relaxation's first steps, and DFT finished it. No distortion of lower symmetry was looked for, except any that an order of spins or orbitals brings, so the crystal may be unstable against one.", "The values with spin–orbit coupling rest on a further run, with no atom moved and the spins started along c. All the others leave it out.", "The hull is built from a list of measured and predicted phases of these elements, in the same method. Most of those were relaxed by a learned potential and then loosely by DFT, which in a few left the potential's cell as it was.", "The energies of the metals with a U, and of O₂, F₂ and Cl₂, each have a shift that is fitted to measured formation enthalpies.", "The formation energy is relative to bcc Rb, Cr's fitted energy, solid I₂ and Cl₂'s fitted energy.", "The relaxed crystal is itself among the listed phases, one from the Materials Project.", "In our tests on five chlorides and bromides, the gap in r²SCAN with a U was up to 1.5 eV too narrow.", "r²SCAN+U+rVV10 can choose the wrong magnetic order, or give one to a crystal that really has none."], "caution": "Some of these results are doubtful; see the notes after them.", "structure": {"cell": {"a": 17.417, "b": 7.324, "c": 7.324}, "sites": [["Rb", "8d", 0.3733, 0, 0], ["Cr", "4a", 0, 0, 0], ["I", "8d", 0.162, 0, 0], ["Cl", "8f", 0, 0.2311, 0.2311]], "relaxed_in": "r²SCAN+U+rVV10 (U = 1 eV on Cr)", "before_relaxation": {"source": "a calculated one from the Materials Project", "space_group": "Cmce", "cell": {"a": 17.937, "b": 7.494, "c": 7.494}, "sites": [["Rb", "8d", 0.3736, 0, 0], ["Cr", "4a", 0, 0, 0], ["I", "8d", 0.1558, 0, 0], ["Cl", "8f", 0, 0.229, 0.2285]]}}, "values": {"formation_energy_eV_per_atom": -1.6, "energy_above_hull_meV_per_atom": 0, "band_gap_eV": 1.39, "gap_is_direct": true, "least_direct_gap_eV": 1.39, "density_g_per_cm3": 3.89, "volume_Å3_per_atom": 33.37, "magnetic_order": "ferromagnetic", "kind_of_order_is_decided_in_this_method": false, "net_moment_μB_per_formula_unit": 4.0, "formation_energy_with_spin_orbit_eV_per_atom": -1.592, "band_gap_with_spin_orbit_eV": 1.38, "dimensions_of_bonding": 3, "is_polar": false, "nearest_neighbours_Å": {"Cr–Cl": 2.39, "Cr–I": 2.82, "Rb–Cl": 3.41}, "neighbours": {"Rb": "4 Cl at 3.41 Å and 5 I (1 at 3.68 and 4 at 3.71 Å)", "Cr": "4 Cl (2 at 2.39 and 2 at 2.78 Å, the nearest two 180° apart) and 2 I at 2.82 Å [CrCl₄I₂ octahedron, uneven bonds]", "I": "1 Cr at 2.82 Å and 5 Rb (1 at 3.68 and 4 at 3.71 Å)", "Cl": "2 Cr at 2.39 and 2.78 Å (180° apart) and 4 Rb at 3.41 Å"}, "lowest_mixture_of_other_formulas": [{"formula": "RbCrCl3", "space_group": "C2/c", "share_of_atoms": 0.476, "formation_energy_eV_per_atom": -1.752, "structure_is_from": "the Materials Project"}, {"formula": "RbI", "space_group": "Fm-3m", "share_of_atoms": 0.286, "formation_energy_eV_per_atom": -1.71, "structure_is_from": "the Materials Project"}, {"formula": "RbCrI3", "space_group": "P2_1/c", "share_of_atoms": 0.238, "formation_energy_eV_per_atom": -1.035, "structure_is_from": "our own calculations"}], "energy_above_that_mixture_meV_per_atom": -30}, "notes_on_the_results": {"notes": ["Through its 2 I and 4 Cl, Cr shares corners with 4 Cr (Cr–Cl–Cr 180°). That count leaves out Rb.", "Learned potentials relaxed some other structures of this formula and put them higher, and DFT didn't calculate them, so one may still be lower.", "The magnetic order is undecided, since the lowest states are too close to rank with confidence.", "The gap depends on the order: in r²SCAN+U+rVV10 and on the same k-points, another state, with opposed spins and no net moment, has a gap that is 0.09 eV wider.", "Occupations of the d shells' natural orbitals, out of 1 for each spin, with U = 1 eV on Cr: Cr, majority 0.99 × 3, 0.95, 0.36 and minority 0.16, 0.08, 0.05, 0.04, 0.03.", "The electrons with a U may settle in several states, and this is the lowest that a search found in this cell.", "The band gap is direct, at a point near k = (1, 0.34, 0). Both edges of the gap belong to the majority spin. The conduction bands are as low at a point near k = (0, 0, 0.4), to within 0.01 eV. Here k is in the reciprocal axes of the conventional cell."]}, "run_times": {"relaxation_and_ground_state": ["r²SCAN+U+rVV10 single point, 8 runs (14 atoms, spin-polarised): from 17 s (3×3×3 k-mesh, light settings) to 36 s (3×3×3 k-mesh) on 4 vCPUs, summing to 3.1 min.", "r²SCAN+U+rVV10 single point, 11 runs (spin-polarised): from 8 s (14 atoms, 3×3×3 k-mesh, light settings) to 29 s (28 atoms, 48 k-points) on 16 vCPUs (AMD EPYC), summing to 2.8 min.", "r²SCAN+U+rVV10 search for the lowest filling of the orbitals, 2 runs (14 atoms, 6 k-points, spin-polarised, light settings): 25 to 39 s each on 4 vCPUs.", "r²SCAN+U+rVV10 relaxation (14 atoms, 3×3×3 k-mesh, spin-polarised, 7 steps): 19 s on 16 vCPUs (AMD EPYC).", "r²SCAN+U+rVV10 single point with band energies, 3 runs (14 atoms, spin-polarised): from 11 s (3×3×3 k-mesh, bands at 18 k-points) to 22 s (96 k-points, bands at 25 k-points) on 16 vCPUs (AMD EPYC), summing to 51 s.", "r²SCAN+U+rVV10+SOC single point with band energies (14 atoms, 3×3×3 k-mesh, bands at 18 k-points): 28 s on 16 vCPUs (AMD EPYC).", "Together these used 87 vCPU-minutes."]}}